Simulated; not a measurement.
{"formula": "LiZnAs", "space_group": "F-43m", "property": "Seebeck coefficient against doping and temperature", "of": {"carriers": "electrons"}, "method": {"name": "Boltzmann equation at a constant relaxation time, on HSE06's bands with spin–orbit coupling, as our own script fitted them to its levels and r²SCAN's", "program": "The DFT code and BoltzTraP2 26.3.1", "known_error": "In our only tests with gaps over 1 eV in r²SCAN, on three oxides and TiCoSb, whose gaps reach 2.2 eV, it fell short of all 14 measured coefficients, typically by a third."}, "notes": ["BoltzTraP2 interpolated the bands from 139 k-points that symmetry leaves distinct, and misses further points near the edges by about 1 meV.", "Each mass is that of one parabolic band with as many electrons and the same conductivity or Seebeck coefficient.", "While one sign of carrier conducts, the coefficient depends on how the relaxation time changes with energy, and not on its length. The second set of values has scattering in proportion to the density of states, which in doped crystals missed measurements by more, nearly always falling short, and sometimes had the wrong sign.", "Doping only moves the Fermi level in the static crystal's bands, which is crude at 10²¹ per cm³. Phonon drag and polarons are left out, and whether the crystal can be so doped or so heated isn't calculated.", "The remaining notes are on the crystal's structure and ground state.", "The gap in r²SCAN is typically 20 to 30% too narrow, by our tests."], "caution": "Some of these results are doubtful; see the notes after them.", "structure": {"cell": {"a": 5.905}, "sites": [["Li", "4a", 0, 0, 0], ["Zn", "4b", 0.5, 0.5, 0.5], ["As", "4c", 0.25, 0.25, 0.25]], "relaxed_in": "r²SCAN", "starting_structure": "a calculated one from the Materials Project"}, "values": {"net_doping_per_cm3": [1e+18, 1e+19, 1e+20, 1e+21], "seebeck_coefficient_microvolt_per_K": {"300 K": [-377, -218, -87, null], "600 K": [-516, -323, -152, null], "900 K": [-581, -385, -201, -76]}, "seebeck_coefficient_with_scattering_by_density_of_states_microvolt_per_K": {"300 K": [-197, -52, -49, null], "600 K": [-359, -180, -85, null], "900 K": [-454, -264, -122, -21]}, "conductivity_over_relaxation_time_1e18_per_ohm_m_s": {"300 K": [0.15, 1.3, 11, null], "600 K": [0.11, 1.1, 10, null], "900 K": [0.1, 1.0, 9.7, 78]}, "undoped_seebeck_coefficient_microvolt_per_K": {"900 K": -215}, "undoped_seebeck_coefficient_with_scattering_by_density_of_states_microvolt_per_K": {"900 K": -467}, "undoped_conductivity_over_relaxation_time_1e18_per_ohm_m_s": {"900 K": 0.00061}, "undoped_carriers_of_each_sign_per_cm3": {"900 K": 3600000000000000.0}, "fermi_level_above_the_conduction_band_bottom_eV": {"300 K": [-0.02, 0.05, 0.16, null], "600 K": [-0.14, -0.02, 0.14, null], "900 K": [-0.29, -0.11, 0.1, 0.49]}, "conductivity_mass_in_electron_masses": {"300 K": [0.19, 0.22, 0.27, null], "600 K": [0.25, 0.25, 0.28, null], "900 K": [0.27, 0.28, 0.29, 0.36]}, "seebeck_mass_in_electron_masses": {"300 K": [0.4, 0.52, 0.66, null], "600 K": [0.59, 0.61, 0.67, null], "900 K": [0.66, 0.66, 0.69, 0.87]}, "highest_power_factor_over_relaxation_time_1e10_W_per_m_K2_s": {"300 K": 8.4, "600 K": 24, "900 K": 45}, "doping_at_that_power_factor_per_cm3": {"300 K": 5e+19, "600 K": 1e+20, "900 K": 1e+21}, "seebeck_coefficient_at_that_power_factor_microvolt_per_K": {"300 K": -121, "600 K": -128, "900 K": -76}, "with_a_coefficient_of_at_least_100_microvolt_per_K": {"highest_power_factor_over_relaxation_time_1e10_W_per_m_K2_s": {"900 K": 44}, "doping_at_that_power_factor_per_cm3": {"900 K": 3e+20}, "seebeck_coefficient_at_that_power_factor_microvolt_per_K": {"900 K": -127}}, "gap_of_these_bands_eV": 1.5}, "ground_state": {"method": "r²SCAN", "program": "dft", "energy_above_hull_meV_per_atom": 0, "magnetic_order": "none"}, "notes_on_the_results": {"notes": ["The bands are r²SCAN's, corrected by a fit to HSE06's own levels at 58 k-points. Near the edges the fit misses a point that is left out of it by about 1 meV, on average.", "The bands have a gap of 1.50 eV, against a gap of 1.13 eV in r²SCAN with spin–orbit coupling.", "Within 0.3 eV of their bottom, the conduction bands have minima at Γ (one valley) and at X (3 valleys, 0.06 eV higher). Valleys with a barrier of under 15 meV between them count as one.", "The undoped values hang on the gap, and the coefficient above all on the assumption that electrons and holes have the same relaxation time. At 900 K they hold only for a perfect crystal, since a real one's defects can outnumber so few carriers. At 300 and 600 K the gap is too wide for the sums to give them.", "A null Seebeck coefficient at one doping is where the Fermi level would lie over 0.5 eV beyond the gap, which wasn't calculated.", "The highest power factor is sought among the dopings of 10¹⁷ to 10²¹ per cm³ that give the coefficient the carriers' own sign, and leave the Fermi level within 0.5 eV of the gap. At 900 K it is still rising at one of those limits. At 900 K its coefficient is under 100 μV/K in size, so the carriers' own conduction of heat would leave a poor thermoelectric.", "The remaining notes are on the crystal's structure and ground state.", "Learned potentials relaxed some other structures of this formula and put them higher, and DFT didn't calculate them, so one may still be lower."]}, "run_times": {"this_property": ["r²SCAN+SOC single point with band energies, 8 runs (3 atoms, 6×6×6 k-mesh): from 6 s (bands at 7 k-points) to 11 s (bands at 72 k-points) on 4 vCPUs, summing to 65 s.", "Gaussian-process model of a hybrid's correction to the bands, 3 runs: 1 to 2 s each on 4 vCPUs (AMD EPYC), summing to 5 s.", "HSE06+SOC single point with band energies, 2 runs (3 atoms, 5×5×5 k-mesh, light settings): 24 s (bands at 20 k-points) and 27 s (bands at 28 k-points) on 16 vCPUs (AMD EPYC).", "BoltzTraP2, band interpolation and Boltzmann transport (3 atoms, 10 bands, 139 irreducible k-points): 23 s on 4 vCPUs (AMD EPYC).", "BoltzTraP2, band interpolation and search for valleys (3 atoms, 10 bands, 139 irreducible k-points): 32 s on 4 vCPUs (AMD EPYC).", "Together these used 22 vCPU-minutes."]}}